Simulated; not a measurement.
{"formula": "ZrV2Ru3", "space_group": "P4/mmm", "property": "relaxed structure and formation energy", "method": {"name": "r²SCAN", "program": "dft", "known_error": "On alloys and other crystals with few anions or none in our tests, it missed measured formation enthalpies by 0.05 eV per atom and volumes by 1.5% on average. Its competing phases and elements may have used any of our builds. Put on one zero, their energies agreed within 0.13 meV per atom in nine of ten, but about one magnetic run in fifty ended in another state."}, "notes": ["A learned potential took the relaxation's first steps, and DFT finished it. No distortion of lower symmetry was looked for, except any that an order of spins or orbitals brings, so the crystal may be unstable against one.", "The hull is built from a list of measured and predicted phases of these elements, in the same method. Most of those were relaxed by a learned potential and then loosely by DFT, which in a few left the potential's cell as it was.", "In our tests the cohesive energies of 22 transition metals missed by 0.4 eV per atom on average, and a compound carries its elements' errors in proportion.", "The states at the Fermi level are averaged over about 0.1 eV.", "A label such as Ru1 counts that element's sites, in the structure's order.", "The formation energy is relative to ω-Zr (lower in r²SCAN than its usual form), bcc V and hcp Ru.", "Our list of phases has no other structure of this formula, so none was compared."], "values": {"formation_energy_eV_per_atom": -0.395, "energy_above_hull_meV_per_atom": 64, "cohesive_energy_eV_per_atom": 6.05, "band_gap_eV": 0.0, "states_at_fermi_level_per_eV_per_atom": 0.77, "unenhanced_sommerfeld_coefficient_mJ_per_K2_per_mol_of_atoms": 1.81, "density_g_per_cm3": 9.31, "volume_Å3_per_atom": 14.76, "magnetic_order": "none", "dimensions_of_bonding": 3, "is_polar": false, "nearest_neighbours_Å": {"V–Ru": 2.5, "Zr–Ru": 2.96}, "neighbours": {"Zr": "8 Ru at 2.96 Å, 4 Zr at 2.98 Å and 2 V at 3.43 Å", "V": "8 Ru (4 at 2.50 and 4 at 2.62 Å), 5 V (4 at 2.98 and 1 at 3.13 Å) and 1 Zr at 3.43 Å", "Ru1": "8 V at 2.62 Å and 6 Ru (2 at 2.91 and 4 at 2.98 Å)", "Ru2": "4 V at 2.50 Å, 5 Ru (1 at 2.91 and 4 at 2.98 Å) and 4 Zr at 2.96 Å"}, "lowest_mixture_of_other_formulas": [{"formula": "V5Ru3", "space_group": "Cmmm", "share_of_atoms": 0.333, "formation_energy_eV_per_atom": -0.367, "structure_is_from": "Alexandria"}, {"formula": "V3Ru5", "space_group": "Pbam", "share_of_atoms": 0.333, "formation_energy_eV_per_atom": -0.29, "structure_is_by_analogy": true}, {"formula": "ZrRu", "space_group": "Pm-3m", "share_of_atoms": 0.333, "formation_energy_eV_per_atom": -0.72, "structure_is_from": "the Materials Project"}], "energy_above_that_mixture_meV_per_atom": 64}, "structure": {"cell": {"a": 2.979, "c": 9.978}, "sites": [["Zr", "1a", 0, 0, 0], ["V", "2g", 0, 0, 0.3434], ["Ru", "1d", 0.5, 0.5, 0.5], ["Ru", "2h", 0.5, 0.5, 0.2085]], "relaxed_in": "r²SCAN", "before_relaxation": {"source": "a calculated one from the Alexandria database", "space_group": "P4/mmm", "cell": {"a": 3.004, "c": 10}, "sites": [["Zr", "1a", 0, 0, 0], ["V", "2g", 0, 0, 0.3436], ["Ru", "1d", 0.5, 0.5, 0.5], ["Ru", "2h", 0.5, 0.5, 0.2053]]}}, "notes_on_the_results": {"notes": ["No lower state came from starting with parallel or opposed spins."]}, "run_times": {"relaxation_and_ground_state": ["The learned potential PET-OMat, first guess at the structure, which DFT may not use (6 atoms): 10 s on 4 vCPUs (AMD EPYC).", "r²SCAN single point, 13 runs: from 5 s (6 atoms, 432 k-points, light settings) to 33 s (12 atoms, 216 k-points, spin-polarised, light settings) on 4 vCPUs, summing to 3.1 min.", "r²SCAN relaxation (6 atoms, 486 k-points, 6 steps): 13 s on 4 vCPUs (AMD EPYC).", "r²SCAN single point with band energies (6 atoms, 484 k-points, bands at 241 k-points): 11 s on 4 vCPUs (AMD EPYC).", "Together these used 15 vCPU-minutes."]}}